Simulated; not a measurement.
{"formula": "NaLuP2S6", "space_group": "P-1", "property": "large polarons", "method": {"name": "r²SCAN, by Fröhlich's model and Feynman's solution of it, from the band masses, the Born charges and the vibrations at Γ", "program": "dft", "known_error": "In our tests on six simple semiconductors and halides, the electrons' coupling lay within 20% of the value that follows from measurements in five (listed by Devreese, arXiv:cond-mat/0004497) and was half of it in CuCl (whose measured phonon we took from memory), and holes, edges of d or f bands and compounds of Pb, Bi or Po weren't tested."}, "notes": ["Masses are in electron masses, at the polar phonons' energy from each band edge, and α is the Fröhlich coupling. The model leaves out short-range forces, which can trap a carrier whatever its α.", "Here k is in the reciprocal vectors of the cell that is given.", "The remaining notes are on the crystal's structure and ground state.", "The gap in r²SCAN is typically 20 to 30% too narrow, by our tests."], "values": {"electron_frohlich_coupling": 2.85, "electron_polaron_binding_meV": 68, "electron_polaron_mass_m_e": 2.0, "hole_frohlich_coupling": null, "hole_polaron_binding_meV": null, "hole_polaron_mass_m_e": null, "mean_longitudinal_polar_phonon_meV": 23}, "structure": {"cell": {"a": 6.841, "b": 7.044, "c": 9.27, "alpha": 86.76, "beta": 87.65, "gamma": 88.15}, "sites": [["Na", "2i", 0.0305, 0.1067, 0.2282], ["Lu", "2i", 0.4643, 0.6164, 0.2386], ["P", "2i", 0.1536, 0.5358, 0.5217], ["P", "2i", 0.4335, 0.8924, 0.9354], ["S", "2i", 0.1635, 0.526, 0.7405], ["S", "2i", 0.1996, 0.7968, 0.0564], ["S", "2i", 0.2049, 0.7918, 0.4233], ["S", "2i", 0.33, 0.3339, 0.4325], ["S", "2i", 0.355, 0.3197, 0.0582], ["S", "2i", 0.3758, 0.0248, 0.7438]], "relaxed_in": "r²SCAN", "starting_structure": "a measured one from the Crystallography Open Database"}, "ground_state": {"method": "r²SCAN", "program": "dft", "energy_above_hull_meV_per_atom": 0, "magnetic_order": "none"}, "notes_on_the_results": {"notes": ["ε∞ is 4.94 and ε₀ is 9.96, and 1/ε∞ − 1/ε₀, as a mean over directions, is 0.101. The longitudinal polar modes that screen most lie between 9 and 75 meV. One mean stands for them only roughly.", "Electrons, at the zone-boundary point k = (0.5, 0, 0.5): the conductivity mass is 1.0, and α uses ⟨√m⟩² = 1.2. Summed over the polar modes, α is 2.85, and with a mean phonon of 23 meV the length √(ħ/2mω) is 11.9 Å. The polaron is bound by 67.8 meV, and its mass is 2.0. With the band's anisotropy, the coupling is taken to add to the polaron's mass as α = 3.14 would in a round band. By direction and band, the masses run from about 0.56 to 2.3 or more, so one mass stands for them only roughly. Another valley at the zone-boundary point k = (0.5, 0.5, 0), 0.06 eV further from the gap, is left out.", "Holes, at the zone-boundary point k = (0.5, 0.5, 0): the conductivity mass is 1.3, and α uses ⟨√m⟩² = 1.4. Summed over the polar modes, α is 3.00, and with a mean phonon of 24 meV the length √(ħ/2mω) is 10.8 Å. The polaron is bound by 73.7 meV, and its mass is 2.7. With the band's anisotropy, the coupling is taken to add to the polaron's mass as α = 3.39 would in a round band. By direction and band, the masses run from about 0.84 to 3.5 or more, so one mass stands for them only roughly. None of these numbers for the holes counts as a value, since in r²SCAN another valley at the zone-boundary point k = (0, 0.5, 0.5), or a flat stretch of the band, lies within 0.05 eV of their edge, and the model leaves that out."]}, "run_times": {"this_property": ["r²SCAN DFPT Γ-point phonons, permittivity and Born charges with their ground state (20 atoms, 36 k-points, further k-points of its own for the field's response): 75 s on 16 vCPUs (AMD EPYC).", "r²SCAN single point with band energies, 6 runs (20 atoms, 24 k-points): from 9 s (bands at 22 k-points) to 30 s (bands at 189 k-points) on 16 vCPUs, summing to 94 s.", "r²SCAN single point with band energies, 2 runs (20 atoms, 24 k-points, bands at 1 k-point): 13 to 16 s each on 4 vCPUs (AMD EPYC).", "Together these used 47 vCPU-minutes."]}}